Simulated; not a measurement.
{"formula": "CaCo2CP", "space_group": "Cmcm", "property": "relaxed structure and formation energy", "method": {"name": "r²SCAN", "program": "dft", "known_error": "On compounds other than oxides and halides in our tests, it missed measured formation enthalpies by 0.06 eV per atom and volumes by 1.6% on average. Its competing phases and elements may have used any of our builds. Put on one zero, their energies agreed within 0.13 meV per atom in nine of ten, but about one magnetic run in fifty ended in another state."}, "notes": ["A learned potential took the relaxation's first steps, and DFT finished it. No distortion of lower symmetry was looked for, except any that an order of spins or orbitals brings, so the crystal may be unstable against one.", "The hull is built from a list of measured and predicted phases of these elements, in the same method. Most of those were relaxed by a learned potential and then loosely by DFT, which in a few left the potential's cell as it was.", "In our tests the cohesive energies of 22 transition metals missed by 0.4 eV per atom on average, and a compound carries its elements' errors in proportion.", "The states at the Fermi level are averaged over about 0.1 eV.", "Our list of phases has no other structure of this formula, so none was compared.", "r²SCAN puts the magnetic metals Cr, Fe and Co too low in energy beside many of their compounds, so one that has been made can seem unstable, most of all where that element is among its competing phases. In our tests, the formation energies of CoSb, Co₂P, Zr₂Co, HfCo₂, FeGe, FeSi and Cr₃Si lay about 0.1 to 0.2 eV per atom above measured ones, but those of Pt's alloys with Cr or Fe (CrPt₃, FePt, FePt₃ and Fe₃Pt) lay about as far below."], "structure": {"cell": {"a": 3.711, "b": 10.261, "c": 6.547}, "sites": [["Ca", "4c", 0, 0.4514, 0.25], ["Co", "8f", 0, 0.1644, 0.0546], ["C", "4a", 0, 0, 0], ["P", "4c", 0, 0.731, 0.25]], "relaxed_in": "r²SCAN", "before_relaxation": {"source": "a calculated one from the Alexandria database", "space_group": "Cmcm", "cell": {"a": 3.731, "b": 10.356, "c": 6.611}, "sites": [["Ca", "4c", 0, 0.4514, 0.25], ["Co", "8f", 0, 0.1647, 0.0549], ["C", "4a", 0, 0, 0], ["P", "4c", 0, 0.7306, 0.25]]}}, "values": {"formation_energy_eV_per_atom": -0.434, "energy_above_hull_meV_per_atom": 120, "cohesive_energy_eV_per_atom": 4.94, "band_gap_eV": 0.0, "states_at_fermi_level_per_eV_per_atom": 0.32, "unenhanced_sommerfeld_coefficient_mJ_per_K2_per_mol_of_atoms": 0.76, "density_g_per_cm3": 5.35, "volume_Å3_per_atom": 12.46, "magnetic_order": "none", "dimensions_of_bonding": 3, "is_polar": false, "nearest_neighbours_Å": {"Co–C": 1.72, "Co–P": 2.26, "Ca–C": 2.52}, "neighbours": {"Ca": "4 C at 2.52 Å and 3 P (1 at 2.87 and 2 at 2.93 Å)", "Co": "1 C at 1.72 Å, 3 P (1 at 2.26 and 2 at 2.35 Å) and 3 Co (1 at 2.56 and 2 at 2.65 Å) [CoCP₃ tetrahedron, uneven bonds, angles 104 to 113°]", "C": "2 Co at 1.72 Å (180° apart) and 4 Ca at 2.52 Å", "P": "6 Co (2 at 2.26 and 4 at 2.35 Å) and 3 Ca (1 at 2.87 and 2 at 2.93 Å)"}, "shortest_distances_of_other_pairs_Å": {"Ca–Co": 2.97, "Ca–Ca": 3.42}, "lowest_mixture_of_other_formulas": [{"formula": "Ca2C6P", "space_group": "P-3m1", "share_of_atoms": 0.3, "formation_energy_eV_per_atom": -0.457, "structure_is_from": "our own calculations"}, {"formula": "CaCo2P2", "space_group": "I4/mmm", "share_of_atoms": 0.292, "formation_energy_eV_per_atom": -0.858, "structure_is_from": "the Materials Project"}, {"formula": "Co", "share_of_atoms": 0.283}, {"formula": "Ca3P2", "space_group": "C2/m", "share_of_atoms": 0.125, "formation_energy_eV_per_atom": -1.334, "structure_is_from": "OQMD"}], "energy_above_that_mixture_meV_per_atom": 120}, "notes_on_the_results": {"notes": ["Through its 4 C and 3 P, Ca shares faces with 2 Ca, edges with 2 Ca and 10 Co, and corners with 8 Ca and 6 Co. Through its 1 C and 3 P, Co shares edges with 5 Ca and 3 Co, and corners with 3 Ca and 10 Co (Co–C/P–Co 104 to 180°).", "The formation energy is relative to fcc Ca, ferromagnetic fcc Co (lower in r²SCAN than its usual form), graphite and black P (measured enthalpies usually start from red P or else from white P, which lies higher).", "No lower state came from starting with parallel or opposed spins."]}, "run_times": {"relaxation_and_ground_state": ["The learned potential PET-OMat, first guess at the structure, which DFT may not use (10 atoms): 14 s on 4 vCPUs (AMD EPYC).", "r²SCAN single point, 8 runs (10 atoms): from 9 s (300 k-points, light settings) to 24 s (300 k-points, spin-polarised, light settings) on 4 vCPUs (AMD EPYC), summing to 2.0 min.", "r²SCAN single point, 3 runs (spin-polarised, light settings): from 9 s (10 atoms, 300 k-points) to 21 s (20 atoms, 144 k-points) on 16 vCPUs (AMD EPYC), summing to 47 s.", "r²SCAN relaxation (10 atoms, 300 k-points, 6 steps): 9 s on 16 vCPUs (AMD EPYC).", "r²SCAN single point with band energies (10 atoms, 384 k-points, bands at 301 k-points): 11 s on 16 vCPUs (AMD EPYC).", "Together these used 27 vCPU-minutes."]}}